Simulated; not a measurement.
{"material": "amorphous SiO₂/largely crystalline HfO₂ with an oxide layer of 75% La and 25% Mg", "family": "dipole layers between amorphous silica and largely crystalline hafnia", "design": {"dopant": "La", "codopant": "Mg", "share": 25}, "added_cations_1e14_per_cm2": {"La": 5.44, "Mg": 1.81}, "method": "Learned potentials made this structure. NEP89 quenched the two films, and PET-MAD relaxed them, and then, with every mass set to 25 u, melted the middle of the stack at 5000 K, held it at 3200 K for 4.5 ps, cooled it to 1400 K in 9 ps and then to 100 K, and relaxed it. r²SCAN at 500 eV (PAW, Γ point, dipole correction) then relaxed it for up to 12 steps, towards 0.12 eV/Å. Atoms tagged 0 stayed where the potentials put them, and those tagged 2 moved as one body. The undoped stacks' and crystalline oxides' values were calculated beforehand in the DFT code, with the same PAW files. A threshold shift is the vacuum step of a blank, which is the same stack with a layer of HfO₂, less this stack's.", "check_against_measurements": "This method missed its check: for six elements, differences between mean shifts were 0.32 V off, where 0.25 was allowed and predicting no change gives 0.44. That supports a large change's direction, and not its size. The other quantities are unchecked.", "limits": "There is no silicon channel, gate metal or fixed charge, and the layer was put at the interface by hand. The potentials have no explicit long-range electrostatics. PET-MAD's energies favour large dipoles more than r²SCAN's do, so it probably exaggerates differences between layers. The slab's free faces can set its gap. The melt's height is fixed by an assumed volume for each oxide, which the added thickness mostly repeats.", "note": "This is one small glass. Its step scatters from glass to glass by 0.6 to 1.2 V, depending on the layer, so only the mean of many is a prediction. A state's shares are as the DFT code divides it among the atoms, and another division would give other shares.", "zero_of_the_shifts": "The blank only adds HfO₂ to HfO₂, which should shift nothing, yet its vacuum step lies 0.26 ± 0.05 V from that of the stack with no layer, for an unknown cause. So the zero of these shifts is unsure by about that much, and those from the blank were mostly more negative than the measured ones.", "threshold_shift_of_all_cells_V": {"mean": -0.544, "standard_error": 0.069, "cells": 126, "mean_from_the_stack_with_no_layer": -0.279}, "r2SCAN": {"vacuum_step_hafnia_less_silica_eV": -1.032, "slab_gap_eV": 4.169, "highest_filled_state_shares": {"Si": 0.01, "O": 0.94, "Hf": 0.05, "La": 0.01, "Mg": 0.0}, "lowest_empty_state_shares": {"Si": 0.0, "O": 0.41, "Hf": 0.52, "La": 0.07, "Mg": 0.0}, "threshold_shift_V": -0.763, "largest_force_left_eV_per_angstrom": 0.086, "dopants": {"La": {"effective_coordination_number": 5.29, "oxygen_bond_angstrom": 2.44, "share_of_its_oxygens_on_Si": 0.44, "share_of_its_oxygens_on_Hf": 0.6}, "Mg": {"effective_coordination_number": 4.46, "oxygen_bond_angstrom": 2.017, "share_of_its_oxygens_on_Si": 0.56, "share_of_its_oxygens_on_Hf": 0.44}}, "Si_O_Si_bridges": 41, "oxygens_on_one_Si": 14, "O_O_bonds": 0}, "structure_from_the_learned_potentials": {"cell_angstrom": [10.5, 10.5, 29.0], "elements": "Si O O Si O O Si O O O O O O O O O O O Si Si O Si O O O O Si Si O O Si O O Si Si O Si O Si Si O O O O Si Si O O O O O O O Si Si O O O Si Si Si O O Si O O O Si O O O Si O O O O Hf O O O O Hf O O O O Hf O O O O O O Hf O Hf O O Hf O O O O Hf Hf Hf Hf Hf O Hf Hf Hf Hf O Hf Hf Hf O Hf O O O O Hf O Hf O O O O O O O O O O Hf O O Hf O Hf O O O La O O La O O O Mg La O Mg O La O La O La O", "tags": "0010011010001101100100001001101110110010011110000110110111001001011101011112112111121122221212222122122211212111212211221112211122121222112221121111111111111111111", "positions_angstrom": [[9.808, 4.388, 5.993], [6.827, 3.411, 7.786], [0.35, 7.448, 15.974], [0.954, 9.727, 6.44], [6.502, 7.398, 5.444], [2.612, 8.119, 9.005], [2.973, 4.479, 9.151], [2.878, 5.903, 8.349], [8.457, 7.873, 9.749], [0.759, 0.532, 5.454], [5.803, 4.938, 5.996], [9.678, 7.114, 7.448], [7.286, 8.166, 14.441], [5.194, 9.909, 10.731], [9.866, 4.404, 7.607], [0.362, 8.712, 10.366], [8.67, 9.43, 11.866], [4.779, 7.23, 7.281], [6.358, 0.833, 6.428], [9.282, 9.191, 10.398], [8.28, 4.0, 5.598], [10.03, 7.358, 5.885], [0.396, 3.266, 5.5], [7.738, 0.859, 7.327], [6.591, 4.278, 10.148], [0.888, 8.255, 5.759], [6.811, 3.658, 6.19], [0.772, 3.222, 13.845], [2.383, 9.208, 16.167], [4.859, 0.7, 7.144], [0.015, 4.677, 9.09], [3.42, 4.741, 10.773], [5.427, 3.363, 13.205], [3.263, 0.778, 7.578], [5.837, 3.293, 9.07], [4.693, 6.902, 10.037], [3.914, 7.117, 8.624], [10.159, 9.804, 7.462], [6.918, 2.758, 13.357], [6.037, 6.415, 6.639], [4.265, 3.652, 8.605], [10.244, 4.153, 12.937], [5.668, 1.86, 9.791], [1.47, 3.859, 9.164], [3.748, 6.324, 11.313], [0.844, 1.93, 6.305], [7.196, 6.24, 7.798], [6.655, 10.052, 5.447], [10.175, 5.834, 5.318], [3.722, 1.429, 11.62], [0.47, 6.203, 9.531], [2.39, 1.992, 6.868], [2.279, 7.032, 11.28], [4.511, 0.795, 10.341], [7.415, 8.677, 5.841], [7.892, 3.729, 14.239], [9.323, 4.132, 10.079], [3.333, 0.8, 9.182], [9.21, 0.554, 7.974], [8.287, 7.394, 8.216], [0.87, 8.932, 15.603], [6.299, 2.237, 5.583], [8.869, 8.301, 5.197], [1.397, 7.517, 9.974], [10.222, 1.77, 7.505], [8.104, 5.296, 12.142], [6.937, 1.343, 14.196], [7.974, 4.1, 11.018], [7.6, 8.695, 7.484], [9.058, 0.089, 9.536], [2.43, 9.941, 7.108], [8.88, 4.829, 13.546], [6.416, 5.481, 20.056], [9.834, 8.093, 19.45], [6.217, 0.222, 20.114], [6.316, 9.032, 23.792], [6.163, 4.645, 18.007], [4.605, 6.455, 12.621], [2.818, 9.035, 23.794], [0.834, 9.364, 14.029], [8.001, 8.247, 17.646], [9.589, 9.689, 18.175], [0.311, 2.836, 19.02], [4.563, 6.629, 21.789], [4.847, 0.691, 17.902], [6.111, 9.789, 16.255], [4.561, 2.632, 23.366], [9.814, 6.593, 23.751], [1.065, 9.354, 21.98], [2.815, 3.78, 23.803], [4.438, 9.286, 13.658], [6.312, 1.339, 23.736], [5.863, 3.176, 16.582], [2.815, 10.469, 22.26], [1.057, 1.384, 21.781], [6.317, 10.47, 22.264], [4.561, 1.379, 21.78], [0.506, 3.924, 15.281], [9.816, 10.474, 22.266], [9.816, 9.037, 23.798], [2.877, 6.177, 15.252], [4.566, 9.352, 21.975], [8.065, 1.383, 21.784], [4.566, 7.886, 23.37], [1.24, 1.163, 19.697], [6.319, 9.565, 18.311], [1.062, 2.632, 23.371], [1.905, 4.088, 18.745], [6.31, 3.78, 23.793], [0.927, 6.882, 19.763], [8.08, 6.746, 19.562], [1.2, 5.606, 16.06], [8.068, 7.886, 23.371], [9.754, 5.563, 20.213], [6.313, 5.22, 22.269], [2.813, 5.221, 22.276], [4.505, 7.025, 19.587], [0.371, 1.644, 13.756], [1.065, 7.888, 23.375], [9.813, 1.341, 23.741], [6.092, 6.043, 16.022], [2.601, 5.393, 20.16], [2.612, 7.912, 19.509], [9.815, 5.223, 22.277], [8.068, 6.632, 21.788], [5.656, 1.206, 15.968], [9.833, 0.353, 20.088], [6.104, 2.96, 19.254], [8.066, 4.106, 21.983], [8.069, 9.354, 21.978], [2.914, 2.551, 19.486], [2.815, 6.593, 23.747], [6.391, 7.995, 19.709], [2.811, 1.338, 23.731], [1.064, 4.107, 21.988], [6.318, 6.59, 23.741], [7.83, 6.979, 15.89], [8.025, 0.438, 18.082], [4.56, 4.103, 21.978], [8.063, 2.634, 23.37], [9.812, 3.783, 23.803], [4.689, 1.568, 19.679], [2.99, 0.126, 20.116], [1.061, 6.634, 21.793], [7.728, 2.712, 11.894], [4.491, 7.994, 15.542], [4.59, 8.449, 18.024], [9.079, 5.948, 14.674], [6.098, 8.475, 12.276], [10.055, 9.823, 16.165], [0.896, 5.793, 18.063], [3.984, 1.558, 15.132], [3.794, 3.268, 12.116], [2.746, 0.351, 13.584], [7.952, 5.575, 17.893], [2.856, 9.459, 18.225], [2.362, 3.357, 13.445], [9.191, 10.47, 13.934], [2.528, 4.09, 16.913], [8.326, 2.197, 19.614], [4.492, 5.639, 18.192], [4.161, 4.195, 15.183], [1.047, 10.314, 18.266]]}, "structure_after_r2SCAN": {"cell_angstrom": [10.5, 10.5, 29.0], "elements": "Si O O Si O O Si O O O O O O O O O O O Si Si O Si O O O O Si Si O O Si O O Si Si O Si O Si Si O O O O Si Si O O O O O O O Si Si O O O Si Si Si O O Si O O O Si O O O Si O O O O Hf O O O O Hf O O O O Hf O O O O O O Hf O Hf O O Hf O O O O Hf Hf Hf Hf Hf O Hf Hf Hf Hf O Hf Hf Hf O Hf O O O O Hf O Hf O O O O O O O O O O Hf O O Hf O Hf O O O La O O La O O O Mg La O Mg O La O La O La O", "tags": "0010011010001101100100001001101110110010011110000110110111001001011101011112112111121122221212222122122211212111212211221112211122121222112221121111111111111111111", "positions_angstrom": [[9.808, 4.388, 5.993], [6.827, 3.411, 7.786], [0.333, 7.652, 15.857], [0.954, 9.727, 6.44], [6.502, 7.398, 5.444], [2.626, 8.126, 8.996], [2.979, 4.484, 9.148], [2.878, 5.903, 8.349], [8.455, 7.875, 9.744], [0.759, 0.532, 5.454], [5.803, 4.938, 5.996], [9.678, 7.114, 7.448], [7.432, 8.3, 14.28], [5.284, 9.889, 10.56], [9.866, 4.404, 7.607], [0.373, 8.716, 10.321], [8.68, 9.444, 11.817], [4.779, 7.23, 7.281], [6.358, 0.833, 6.428], [9.301, 9.189, 10.364], [8.28, 4.0, 5.598], [10.03, 7.358, 5.885], [0.396, 3.266, 5.5], [7.738, 0.859, 7.327], [6.584, 4.333, 10.116], [0.888, 8.255, 5.759], [6.811, 3.658, 6.19], [0.883, 3.343, 13.659], [2.475, 9.366, 15.895], [4.859, 0.7, 7.144], [0.046, 4.691, 9.068], [3.438, 4.757, 10.751], [5.567, 3.487, 13.085], [3.263, 0.778, 7.578], [5.841, 3.318, 9.063], [4.702, 6.906, 10.032], [3.914, 7.117, 8.624], [10.159, 9.804, 7.462], [7.053, 2.896, 13.261], [6.037, 6.415, 6.639], [4.265, 3.652, 8.605], [10.375, 4.268, 12.714], [5.718, 1.876, 9.752], [1.483, 3.854, 9.14], [3.767, 6.325, 11.315], [0.844, 1.93, 6.305], [7.196, 6.24, 7.798], [6.655, 10.052, 5.447], [10.175, 5.834, 5.318], [3.851, 1.415, 11.584], [0.496, 6.211, 9.518], [2.39, 1.992, 6.868], [2.302, 7.044, 11.276], [4.582, 0.784, 10.278], [7.415, 8.677, 5.841], [8.056, 3.868, 14.11], [9.338, 4.148, 10.011], [3.348, 0.818, 9.176], [9.21, 0.554, 7.974], [8.287, 7.394, 8.216], [0.941, 9.079, 15.395], [6.299, 2.237, 5.583], [8.869, 8.301, 5.197], [1.418, 7.52, 9.97], [10.222, 1.77, 7.505], [8.17, 5.397, 12.016], [7.082, 1.486, 14.084], [8.001, 4.173, 10.932], [7.6, 8.695, 7.484], [9.065, 0.094, 9.527], [2.43, 9.941, 7.108], [9.038, 4.948, 13.374], [6.576, 5.724, 19.765], [10.011, 8.344, 19.22], [6.395, 0.473, 19.853], [6.501, 9.31, 23.517], [6.33, 4.895, 17.714], [4.65, 6.423, 12.611], [3.002, 9.312, 23.519], [0.872, 9.435, 13.809], [8.177, 8.466, 17.438], [9.763, 9.943, 17.96], [0.486, 3.095, 18.767], [4.747, 6.907, 21.515], [4.939, 0.869, 17.686], [6.247, 9.987, 16.043], [4.745, 2.909, 23.091], [9.999, 6.871, 23.476], [1.249, 9.631, 21.706], [2.999, 4.057, 23.528], [4.568, 9.333, 13.472], [6.496, 1.616, 23.462], [5.948, 3.392, 16.337], [2.999, 10.746, 21.985], [1.241, 1.661, 21.506], [6.501, 10.747, 21.989], [4.745, 1.656, 21.505], [0.557, 4.036, 15.084], [10.0, 10.751, 21.992], [10.001, 9.314, 23.524], [2.873, 6.386, 15.03], [4.75, 9.629, 21.7], [8.249, 1.66, 21.51], [4.751, 8.163, 23.095], [1.435, 1.422, 19.421], [6.488, 9.778, 18.086], [1.246, 2.909, 23.096], [2.077, 4.339, 18.488], [6.494, 4.058, 23.518], [1.111, 7.148, 19.493], [8.262, 6.985, 19.294], [1.217, 5.779, 15.809], [8.252, 8.163, 23.096], [9.934, 5.814, 19.946], [6.497, 5.497, 21.995], [2.998, 5.498, 22.001], [4.656, 7.226, 19.322], [0.498, 1.765, 13.55], [1.25, 8.165, 23.101], [9.997, 1.618, 23.466], [6.308, 6.228, 15.843], [2.805, 5.663, 19.892], [2.788, 8.176, 19.261], [9.999, 5.501, 22.002], [8.252, 6.909, 21.514], [5.75, 1.402, 15.79], [10.022, 0.613, 19.816], [6.309, 3.192, 18.962], [8.25, 4.383, 21.709], [8.253, 9.632, 21.703], [3.11, 2.804, 19.191], [2.999, 6.87, 23.472], [6.554, 8.219, 19.466], [2.995, 1.616, 23.457], [1.248, 4.384, 21.714], [6.502, 6.867, 23.466], [8.066, 7.156, 15.705], [8.189, 0.678, 17.827], [4.744, 4.38, 21.704], [8.247, 2.911, 23.096], [9.996, 4.06, 23.528], [4.885, 1.832, 19.421], [3.167, 0.39, 19.86], [1.245, 6.912, 21.518], [7.827, 2.783, 11.797], [4.644, 8.1, 15.393], [4.755, 8.651, 17.786], [9.299, 6.094, 14.464], [6.209, 8.478, 12.127], [10.206, 10.073, 15.947], [1.073, 6.038, 17.816], [4.088, 1.707, 14.935], [3.936, 3.262, 12.032], [2.824, 0.394, 13.513], [8.166, 5.775, 17.64], [3.058, 9.737, 17.991], [2.474, 3.503, 13.294], [9.259, 10.644, 13.781], [2.585, 4.278, 16.632], [8.537, 2.475, 19.328], [4.623, 5.842, 17.903], [4.23, 4.415, 14.966], [1.231, 10.564, 18.005]]}, "run_times": ["melt and quench of 2 cells with the learned potential PET-MAD, 64 runs (163 atoms): 2,056 to 5,463 s each on 4 vCPUs (AMD EPYC, Intel Xeon).", "r²SCAN relaxation, 126 runs (163 atoms): 130 to 1,142 s each on 16 vCPUs (AMD EPYC, Intel Xeon).", "HSE06 single point, 4 runs (163 atoms): 418 to 1,018 s each on 16 vCPUs (AMD EPYC, Intel Xeon)."]}